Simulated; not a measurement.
{"formula": "Hf2MoGa", "space_group": "P4/mmm", "property": "orbital make-up of the electronic states", "method": {"name": "r²SCAN, with Löwdin's projections of the states", "program": "our DFT code", "known_error": "In our tests on 61 crystals, our DFT code and VASP agreed within 0.05 eV on a centre and 1 point on a share nine times in ten, but another choice of orbitals often changes a share by 10 to 60% of itself, and typically moves a centre by 0.1 eV, or by 0.3 for an early metal's d and 0.7 for a metal's p."}, "notes": ["Our DFT code projects the states on free atoms' orbitals, made orthogonal by Löwdin's method, and our own script averages over energy, so counts and shares are approximate.", "A shell's centre is the mean energy of the middle 80% of its filled states, over all its element's atoms, and its marks are the means around their 10% and 90% points. Its count includes its share of the bonds, so a formally empty shell has one too.", "Energies are from the Fermi level, and states are counted down to −17 eV. A shell may have gaps between its marks, so its centre is a mean and needn't be a level. Weight in a distant band can pull a mark far out, and the centre too.", "Densities of states are of both spins, and are converged to about 5%, except beside narrow peaks and in dips. Those at the Fermi level are averaged over about 0.1 eV, so beside a steep edge they take in its tail.", "The rest of the states lies in shells that aren't named, such as most elements' outer s, or in no orbital, as between the atoms. Most metals' empty p shells aren't projected on, so their neighbours' counts and shares take in part of that weight.", "These states are calculated without spin–orbit coupling, which would split Hf 5d."], "values": {"filled_shells": {"Hf 5d": {"electrons_per_atom": 3.0, "centre_eV": -1.9, "lower_mark_eV": -4.7, "upper_mark_eV": -0.5}, "Mo 4d": {"electrons_per_atom": 5.4, "centre_eV": -1.6, "lower_mark_eV": -3.2, "upper_mark_eV": -0.5}, "Ga 4s": {"electrons_per_atom": 1.1, "centre_eV": -6.79, "lower_mark_eV": -8.6, "upper_mark_eV": -3.3}, "Ga 4p": {"electrons_per_atom": 2.4, "centre_eV": -2.54, "lower_mark_eV": -5.8, "upper_mark_eV": -0.5}}, "states_at_the_fermi_level_per_eV_per_atom": 0.52, "mean_states_per_eV_per_atom_in_ranges_from_the_fermi_level": {"−1.5 to 0 eV": 1.14, "−0.3 to 0 eV": 0.65, "0 to 0.3 eV": 0.49, "0 to 1.5 eV": 0.44}, "shares_at_the_fermi_level_percent": {"Hf 5d": 42, "Mo 4d": 35, "Ga 4p": 15, "Ga 4s": 1, "the rest": 7}, "states_at_the_fermi_level_per_eV_per_atom_of_its_element": {"Hf 5d": 0.44, "Mo 4d": 0.73, "Ga 4s": 0.011, "Ga 4p": 0.3}}, "structure": {"cell": {"a": 3.406, "c": 6.305}, "sites": [["Hf", "2g", 0, 0, 0.2417], ["Mo", "1c", 0.5, 0.5, 0], ["Ga", "1d", 0.5, 0.5, 0.5]], "relaxed_in": "r²SCAN", "starting_structure": "a calculated one from the Alexandria database"}, "ground_state": {"method": "r²SCAN", "program": "our DFT code", "energy_above_hull_meV_per_atom": 21, "magnetic_order": "none"}, "notes_on_the_results": {"notes": ["Within 1.5 eV of the Fermi level the density of states, per eV and atom and averaged over about 0.1 eV, is highest (1.76) at −1.25 eV. It stays above half of that from −1.68 to −0.38 eV, which reaches beyond those 1.5 eV. Within 1.5 eV of the Fermi level it is lowest (0.23) at +0.55 eV."]}, "run_times": {"this_property": ["Our DFT code, r²SCAN single point with density of states (4 atoms, 600 k-points, 3,971-point k-mesh for the density of states): 29 s on 4 vCPUs (AMD EPYC)."]}}